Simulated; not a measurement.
{"formula": "BaSr3Sn4O12", "space_group": "Pm", "property": "elastic stiffness", "method": {"name": "r²SCAN, from the stresses under strains of about 1% with the atoms relaxed, at 0 K", "program": "dft", "known_error": "In our tests of r²SCAN on semiconductors and insulators without moments, the bulk modulus was typically 6% from the measured one (167 crystals), and the shear modulus 4%, mostly too high (57)."}, "notes": ["The constants are the independent ones, in Voigt's notation, with x along a and y in the plane of a and b.", "The first three moduli are a polycrystal's, as Hill's means of Reuss's and Voigt's bounds, and they give the sound speeds and the Debye temperature. The hydrostatic bulk modulus is a single crystal's, in the limit of zero pressure. The minimum conductivity is Cahill's estimate of what vibrations alone would carry in the same solid fully disordered, at high temperature, and isn't the crystal's.", "An elastically stable crystal can still have unstable vibrations.", "The values leave out spin–orbit coupling.", "The remaining notes are on the crystal's structure and ground state.", "The gap of an oxide of Zn, Cd, In or tetravalent Sn in r²SCAN is often half the real one."], "structure": {"cell": {"a": 5.768, "b": 8.126, "c": 5.757, "beta": 89.8}, "sites": [["Ba", "1a", 0.0054, 0, 0.0071], ["Sr", "1a", 0.4963, 0, 0.5182], ["Sr", "1b", -0.0022, 0.5, 0.9775], ["Sr", "1b", 0.5023, 0.5, 0.4823], ["Sn", "2c", 0.5017, 0.2524, 0.9992], ["Sn", "2c", 1.0019, 0.252, 0.4964], ["O", "1a", 0.544, 0, 0.9779], ["O", "1a", 0.9403, 0, 0.5023], ["O", "1b", 0.0625, 0.5, 0.4958], ["O", "1b", 0.4382, 0.5, 0.0192], ["O", "2c", 0.2341, 0.232, 0.7658], ["O", "2c", 0.2809, 0.2168, 0.2769], ["O", "2c", 0.7312, 0.2866, 0.7273], ["O", "2c", 0.7754, 0.2822, 0.2247]], "relaxed_in": "r²SCAN", "starting_structure": "a calculated one from the Materials Project"}, "values": {"bulk_modulus_GPa": 160, "shear_modulus_GPa": 80.9, "young_modulus_GPa": 208, "poisson_ratio": 0.28, "elastically_stable": true, "elastic_constants_GPa": {"C11": 277, "C12": 119, "C13": 101, "C22": 264, "C23": 93.6, "C33": 278, "C44": 89.2, "C55": 62.2, "C66": 89.9, "C15": 1.2, "C25": 9.0, "C35": 1.0, "C46": 0.9}, "density_g_per_cm3": 6.57, "hydrostatic_bulk_modulus_GPa": 160, "bulk_modulus_bounds_GPa": [160, 161], "shear_modulus_bounds_GPa": [79.9, 82.0], "universal_anisotropy_index": 0.13, "bulk_over_shear_modulus": 1.98, "young_moduli_along_x_y_z_GPa": [209, 201, 230], "linear_compressibilities_along_x_y_z_per_TPa": [1.88, 2.18, 2.18], "longitudinal_sound_speed_km_per_s": 6.39, "transverse_sound_speed_km_per_s": 3.51, "mean_sound_speed_km_per_s": 3.91, "debye_temperature_K": 489, "minimum_lattice_thermal_conductivity_W_per_m_K": 1.3}, "ground_state": {"method": "r²SCAN", "program": "dft", "energy_above_hull_meV_per_atom": 10, "magnetic_order": "none"}, "run_times": {"this_property": ["r²SCAN relaxation in a fixed cell for the elastic constants, 9 runs (20 atoms, 72 k-points): from 32 s (3 steps) to 1.8 min (5 steps) on 4 vCPUs, summing to 12 min."]}}